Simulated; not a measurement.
{"formula": "BiAsO4", "space_group": "P2_1/c", "property": "surface energy and band edges", "of": {"face": "(0 1 1)", "termination": "O, with O at 0.64 Å and BiAs at 1.18 Å beneath it as cut"}, "method": {"name": "r²SCAN on a slab, with HSE06 for the band edges that are marked so", "program": "dft", "known_error": "In our tests on ten faces, ionisation energies were on average 0.4 eV off in HSE06 and 0.8 in r²SCAN, and up to 1.1 and 1.7 too low (MgO), and seven faces' affinities 0.3 and 0.4 eV off on average, and up to 0.9 and 1.2; the surface energy is untested."}, "notes": ["The band edges are the crystal's own, and leave out the face's states in the gap.", "The cut isn't flat, but goes round some atoms.", "The slab is bare and stoichiometric. A learned potential (PET-OMat) chose its cut and starting positions, from which r²SCAN relaxed it, with its middle held. A reconstruction may have been missed.", "The remaining notes are on the crystal's structure and ground state.", "With spin–orbit coupling a gap in r²SCAN is usually too narrow, so it needn't be nearer the real one than the gap without."], "structure": {"cell": {"a": 6.744, "b": 7.206, "c": 8.301, "beta": 126.66}, "sites": [["Bi", "4e", 0.1971, 0.1323, 0.2824], ["As", "4e", 0.3137, 0.6636, 0.202], ["O", "4e", 0.1347, 0.6433, 0.6124], ["O", "4e", 0.1629, 0.5035, 0.2372], ["O", "4e", 0.3599, 0.6018, 0.0267], ["O", "4e", 0.3878, 0.2076, 0.1084]], "relaxed_in": "r²SCAN", "starting_structure": "a measured one from the Crystallography Open Database", "slab": {"atoms": 120, "thickness_A": 24.5, "surface_cell": {"a": 6.74, "b": 9.97, "gamma": 79.7}}}, "values": {"surface_energy_J_per_m2": 0.43, "ionisation_energy_eV": 7.93, "electron_affinity_eV": 3.98, "ionisation_energy_hse06_eV": 8.57, "electron_affinity_hse06_eV": 3.76, "gap_at_face_eV": 3.62, "filled_surface_states_above_valence_top_eV": 0.34, "tensile_surface_stress_averaged_over_directions_N_per_m": 0.5, "outer_atoms_move_out_from_slab_middle_A": {"O": -0.04}}, "ground_state": {"method": "r²SCAN", "program": "dft", "energy_above_hull_meV_per_atom": 0, "magnetic_order": "none"}, "notes_on_the_results": {"notes": ["The cut breaks 9.1 Bi–O (2.32 to 2.65 Å) bonds per nm², besides 3.0 Bi–O (2.69 Å) contacts, for the two new faces together.", "The values leave out spin–orbit coupling, which takes the crystal's gap from 3.95 to 3.47 eV, and can move both band edges.", "The remaining notes are on the crystal's structure and ground state.", "Without spin–orbit coupling, a wide gap in r²SCAN of an oxide of Bi is typically within about 10% of the measured edge of absorption."]}, "run_times": {"this_property": ["The learned potential PET-OMat, first guess at the structure, which DFT may not use (24 atoms): 12 s on 4 vCPUs (AMD EPYC).", "The learned potential PET-OMat, screening and relaxations of candidate slabs, 3 runs (at most 128 atoms): from 2.2 min (1 face) to 11 min (14 faces) on 16 vCPUs (AMD EPYC), summing to 15 min.", "r²SCAN relaxation in a fixed cell, 4 runs (cell with vacuum): from 25 s (72 atoms, 9 k-points, 8 steps) to 2.2 min (120 atoms, 6 k-points, 7 steps) on 16 vCPUs, summing to 4.1 min.", "r²SCAN relaxation in a fixed cell, 2 runs (48 atoms, 9 k-points, cell with vacuum, 8 steps): 83 s to 2.1 min each on 4 vCPUs (Intel Xeon).", "r²SCAN single point, 6 runs (cell with vacuum): from 10 s (48 atoms, 9 k-points) to 74 s (120 atoms, 9 k-points) on 16 vCPUs, summing to 3.2 min.", "r²SCAN single point, 6 runs: from 10 s (24 atoms, 36 k-points) to 22 s (48 atoms, 9 k-points, cell with vacuum) on 4 vCPUs, summing to 93 s.", "r²SCAN single point with band energies, 3 runs (9 k-points, cell with vacuum): from 32 s (72 atoms, bands at 20 k-points) to 2.1 min (120 atoms, bands at 17 k-points) on 16 vCPUs, summing to 4.0 min.", "r²SCAN single point with band energies, 2 runs (24 atoms, bands at 1 k-point): 7 s (20 k-points) and 12 s (3×3×3 k-mesh) on 4 vCPUs.", "HSE06 single point with band energies (24 atoms, 20 k-points, bands at 5 k-points): 23 s on 16 vCPUs (AMD EPYC).", "HSE06 single point, 3 runs (4 k-points, cell with vacuum): from 28 s to 99 s (both of those: 48 atoms) on 16 vCPUs, summing to 3.4 min.", "Together these used 8.5 vCPU-hours.", "These runs were for 3 cuts of its faces together."]}}